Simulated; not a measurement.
{"formula": "Pt8Si2B", "space_group": "C2/m", "property": "optical response and colour of a metal", "method": {"name": "r²SCAN", "program": "dft", "known_error": "In our tests on 21 metals, its reflectance near 633 nm missed the measured one by 4 percentage points in the median, but by 19 to 28 in copper, TiN and AuAl₂, and in an earlier test by 38 in VN."}, "notes": ["The spectrum is that of independent particles, without local fields or spin–orbit coupling. The free electrons' damping isn't calculated, but taken as 0.1 eV. The transitions between bands are smeared by 0.1 eV, and their lifetimes, which would smooth peaks and dips, are left out.", "A reflectance is a flat surface's at normal incidence, and the colour is that of its mirror reflection in daylight. They and ε are means over polarisations. The film is free-standing and has that mean ε, and the sunlight is AM1.5G. The sphere is far smaller than the wavelength, and a value for a range is a mean over photon energy.", "The lowest plasmon is taken as the first energy at which ε₁ rises through zero with an ε₂ under 2, or under 5 if that zero is sharp. The strongest peak of energy loss can lie far higher. Over 8 eV ε₁ often grazes zero, so the plasmon can be many eV wide, and another zero could have counted. Its energy hasn't been tested against measurement."], "structure": {"cell": {"a": 12.258, "b": 4.019, "c": 6.877, "beta": 100.49}, "sites": [["Pt", "4i", 0.0491, 0, 0.6866], ["Pt", "4i", 0.1824, 0, 0.0611], ["Pt", "4i", 0.3218, 0, 0.4394], ["Pt", "4i", 0.4425, 0, 0.8167], ["Si", "4i", 0.2452, 0, 0.7415], ["B", "2a", 0, 0, 0]], "relaxed_in": "r²SCAN", "starting_structure": "a calculated one from the Alexandria database"}, "values": {"unscreened_plasma_energy_of_free_electrons_eV": 5.94, "polarisation_of_plasmon_and_onset": "none, as they are those of the mean ε", "lowest_plasmon_eV": 20.52, "interband_onset_eV": null, "reflectance_percent": {"450 nm": 57, "550 nm": 62, "633 nm": 61, "650 nm": 61}, "permittivity_at_633_nm": {"ε1": -6.0, "ε2": 23}, "interband_ε2": {"0.5 eV": 119, "0.75 eV": 52, "1 eV": 26, "1.25 eV": 19, "1.5 eV": 16, "2 eV": 22, "3 eV": 12, "5 eV": 7.0}, "plasmonic_quality_−ε1/ε2_at_633_nm": 0.26, "colour_CIELAB": {"L*": 83, "a*": -2, "b*": 3, "C*": 4}, "sunlight_absorbed_by_an_opaque_piece_percent": 31, "daylight_through_a_10_nm_film_percent": 21, "width_of_hyperbolic_range_eV": 0.0, "absorption_of_a_small_sphere_in_water_um2_per_um3": {"400 to 700 nm": 16, "700 to 1350 nm": 4.8}, "mean_interband_ε2_from_800_to_2500_nm": 38}, "ground_state": {"method": "r²SCAN", "program": "dft", "energy_above_hull_meV_per_atom": 60, "magnetic_order": "none"}, "notes_on_the_results": {"notes": ["The mean ε₁ first rises through zero at 8.31 eV, but with an ε₂ of 3.9 that is too damped to count as a plasmon. With such a loss a zero counts only if its width is under a fifth of its energy, and this one's width is more than that energy. The lowest zero that is sharp, or has little loss, is the plasmon at 20.52 eV.", "Up to 8 eV, the mean ε₂ of the transitions between bands has a local peak of 22 at 2.0 eV. It is already over 1 at 0.3 eV, the lowest energy that is looked at, so no onset is given. A clear window, in which it stays under 1 just above the plasmon, is looked for only where the plasmon lies under 5 eV.", "The absorption of a small sphere of it in water has no strong, clear peak between 0.5 and 5 eV, but rises to 69 μm² per μm³ by 5 eV. The sphere's plasmon needs ε₁ near −3.5 and a small ε₂.", "From 5.57 eV to 5.91 eV, ε₁ is negative for one polarisation and positive for another, and that is the widest of several such stretches. But to count as hyperbolic it has to be larger in size than ε₂ in both, and no such range is 0.05 eV wide. Within that stretch it comes nearest at 5.64 eV, where ε is −0.80 + 6.3i along b and 0.07 + 6.2i perpendicular to the bc plane."]}, "run_times": {"this_property": ["r²SCAN single point with independent-particle optics (11 atoms, 432 k-points, 170 bands, k·p interpolation between the k-points): 82 s on 16 vCPUs (AMD EPYC)."]}}